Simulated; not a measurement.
{"formula": "PdV2O6", "space_group": "C2/c", "property": "electronic permittivity and Born charges", "method": {"name": "HSE06 perturbation theory, with the ions held, on the structure from r²SCAN", "program": "dft", "known_error": "In our tests of HSE06 on 19 crystals without moments, the electronic permittivity was typically 2% from the measured one, and at worst 35% too low."}, "notes": ["The indices and the reflectance, at normal incidence, hold well below the gap and above the vibrations, and the polarisability is by Clausius and Mossotti's relation. A single permittivity is a mean over directions, and the single index and the reflectance follow from the mean electronic permittivity. The principal indices are listed lowest first, and the birefringence is their spread.", "Tensors have x along a and y in the plane of a and b, and a Born tensor is that of the atom at its site's listed position, with a row for each direction of the field. An element's sites are numbered in the structure's order.", "The structure's stability wasn't tested in HSE06."], "caution": "Some of these results are doubtful; see the notes after them.", "values": {"electronic_permittivity": 4.97, "refractive_index": 2.23, "principal_refractive_indices": [2.101, 2.244, 2.339], "birefringence": 0.238, "reflectance_below_the_gap": 0.145, "electronic_polarisability_Å3_per_formula_unit": 17.0, "electronic_permittivity_tensor": [[5.45, 0, -0.14], [0, 5.04, 0], [-0.14, 0, 4.43]], "born_charges_e": [{"site": "Pd", "mean": 2.21, "tensor": [[3.09, 0, -0.07], [0, 2.27, 0], [0.01, 0, 1.27]]}, {"site": "V", "mean": 4.98, "tensor": [[4.41, 0.92, -0.37], [0.94, 4.4, 0.03], [-0.42, 0.23, 6.12]]}, {"site": "O1", "mean": -1.71, "tensor": [[-3.62, -0.39, -0.27], [-1.41, -0.67, -0.1], [-0.13, -0.04, -0.83]]}, {"site": "O2", "mean": -1.94, "tensor": [[-1.55, -2.3, 0.13], [-1.19, -3.44, 0.1], [0.04, -0.07, -0.84]]}, {"site": "O3", "mean": -2.43, "tensor": [[-0.78, -0.3, 0.54], [-0.21, -1.43, 1.65], [0.5, 2.34, -5.08]]}]}, "structure": {"cell": {"a": 10.116, "b": 8.434, "c": 5.916, "beta": 96.75}, "sites": [["Pd", "4e", 0, 0.0607, 0.25], ["V", "8f", 0.1991, 0.4038, 0.2287], ["O", "8f", 0.1351, 0.1081, 0.7385], ["O", "8f", 0.1426, 0.2191, 0.2374], ["O", "8f", 0.1453, 0.4905, 0.9598]], "relaxed_in": "r²SCAN", "starting_structure": "a calculated one from the Alexandria database"}, "ground_state": {"method": "r²SCAN", "program": "dft", "energy_above_hull_meV_per_atom": 21, "magnetic_order": "none"}, "notes_on_the_results": {"notes": ["Where the gap without exact exchange is narrow or closed, as it is here, HSE06's electronic permittivity can be far off.", "The remaining notes are on the crystal's structure and ground state.", "Learned potentials relaxed some other structures of this formula and put them higher, and DFT didn't calculate them, so one may still be lower.", "In our tests on compounds of Rh, Ir, Pd, Pt or Au with oxygen or a halogen, so narrow a gap in r²SCAN was typically 45 to 65% narrower than HSE06's, which may itself be too wide."]}, "run_times": {"this_property": ["HSE06 single point (18 atoms, 30 k-points): 13 s on 16 vCPUs (AMD EPYC).", "HSE06 DFPT permittivity and Born charges with their ground state (18 atoms, 30 k-points, further k-points of its own for the field's response): 82 s on 16 vCPUs (AMD EPYC).", "Together these used 25 vCPU-minutes."]}}